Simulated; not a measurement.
{"formula": "RbLaGeSe4", "space_group": "P2_1", "property": "electric field gradients and quadrupole couplings", "method": {"name": "r²SCAN+rVV10", "program": "dft", "known_error": "In our tests on 74 crystals, 83 quadrupole couplings of various elements lay typically 10% from the measured ones, and within 25% four times in five, though small ones can be far off."}, "notes": ["The gradients are for atoms at rest. Vzz is the tensor's principal value of largest size. A coupling is the size of eQVzz/h, for the isotope's tabulated quadrupole moment Q (Stone, IAEA, INDC(NDS)-0833, 2021). A site's number counts its element's sites in the structure's order.", "The remaining notes are on the crystal's structure and ground state.", "The gap in r²SCAN+rVV10 is typically 20 to 30% too narrow, by our tests."], "values": {"sites": {"Rb": {"Vzz_1e21_V_per_m2": 2.43, "asymmetry": 0.43, "isotope": "87Rb", "quadrupole_coupling_size_MHz": 7.86, "highest_NQR_line_MHz": 4.05}, "La": {"Vzz_1e21_V_per_m2": -6.62, "asymmetry": 0.48, "Vzz_axis": "at 39° to its shortest bond (to Se)", "isotope": "139La", "quadrupole_coupling_size_MHz": 33.0, "highest_NQR_line_MHz": 6.89}, "Ge": {"Vzz_1e21_V_per_m2": -2.2, "asymmetry": 0.61, "isotope": "73Ge", "quadrupole_coupling_size_MHz": 10.4, "highest_NQR_line_MHz": 1.68}, "Se1": {"Vzz_1e21_V_per_m2": 29.7, "asymmetry": 0.14}, "Se2": {"Vzz_1e21_V_per_m2": 35.6, "asymmetry": 0.13}, "Se3": {"Vzz_1e21_V_per_m2": 30.2, "asymmetry": 0.07}, "Se4": {"Vzz_1e21_V_per_m2": 31.0, "asymmetry": 0.06}}}, "structure": {"cell": {"a": 6.879, "b": 7.067, "c": 9.292, "beta": 108.65}, "sites": [["Rb", "2a", 0.2411, 0, 0.4371], ["La", "2a", 0.2663, 0.9863, 0.9466], ["Ge", "2a", 0.2898, 0.5163, 0.1821], ["Se", "2a", 0.0846, 0.5625, 0.9271], ["Se", "2a", 0.095, 0.5151, 0.3456], ["Se", "2a", 0.4655, 0.2618, 0.772], ["Se", "2a", 0.4953, 0.2433, 0.2154]], "relaxed_in": "r²SCAN+rVV10", "starting_structure": "a calculated one from the Open Quantum Materials Database"}, "ground_state": {"method": "r²SCAN+rVV10", "program": "dft", "energy_above_hull_meV_per_atom": 0, "magnetic_order": "none"}, "run_times": {"this_property": ["r²SCAN+rVV10 single point with electric field gradients (14 atoms, 96 k-points): 23 s on 16 vCPUs (Intel Xeon)."]}}